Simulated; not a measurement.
{"formula": "VCoNiZn", "space_group": "F-43m", "property": "plasma frequency and Fermi velocity", "method": {"name": "r²SCAN", "program": "The DFT code and BoltzTraP2 26.3.1", "known_error": "In our tests on 28 metals, its plasma frequencies missed the measured ones by 13% in the median and were mostly too high, most of all in the magnets Fe and FeSn, at 1.7 and 2.6 times the measured."}, "notes": ["BoltzTraP2 interpolated the bands from 145 irreducible k-points. The sums over the Fermi surface are at 300 K, without spin–orbit coupling. The plasma frequency is Drude's, unscreened. All electrons are taken to have one mean free path λ, which isn't calculated. Correlations that make electrons heavier are left out.", "These are the figures of the magnetic order that is given, and can change much with that order.", "The remaining notes are on the crystal's structure and ground state.", "r²SCAN puts the magnetic metals Cr, Fe and Co too low in energy beside many of their compounds, so one that has been made can seem unstable, most of all where that element is among its competing phases.", "r²SCAN can give a metal moments that are too large, or that the real one lacks, and can choose the wrong order."], "values": {"plasma_frequency_eV": 2.57, "rms_fermi_velocity_1e5_m_per_s": 3.37, "resistivity_times_mean_free_path_1e-16_ohm_m2": 25.6, "spin_polarisation_of_current_percent": 100}, "structure": {"cell": {"a": 5.72}, "sites": [["V", "4a", 0, 0, 0], ["Co", "4c", 0.25, 0.25, 0.25], ["Ni", "4d", 0.75, 0.75, 0.75], ["Zn", "4b", 0.5, 0.5, 0.5]], "relaxed_in": "r²SCAN", "starting_structure": "a calculated one from the Alexandria database"}, "ground_state": {"method": "r²SCAN", "program": "dft", "energy_above_hull_meV_per_atom": 25, "magnetic_order": "ferromagnetic"}, "notes_on_the_results": {"notes": ["The mean plasma frequency is 2.57 eV for the majority spin and 0.05 eV for the minority spin, which add in squares. In these sums the two spins have 0.26 and 0.00 states per eV and atom. With one relaxation time, the current's spin polarisation is 100%, in favour of the majority spin."]}, "run_times": {"this_property": ["r²SCAN single point with band energies, 3 runs (4 atoms, 5,488 k-points, spin-polarised): from 35 s (bands at 72 k-points) to 62 s (bands at 320 k-points) on 4 vCPUs (Intel Xeon), summing to 2.3 min.", "BoltzTraP2, band interpolation and Boltzmann transport, 2 runs (4 atoms, 10 bands): 4 s (72 irreducible k-points) and 4 s (145 irreducible k-points) on 4 vCPUs (AMD EPYC).", "Together these used 9.7 vCPU-minutes."]}}